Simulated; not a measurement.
{"material": "amorphous Hf₀.₇Nb₀.₃O₁.₅₆N₀.₃₉ on SiGe₃", "family": "amorphous insulators on silicon, germanium and other cubic channels", "design": {"channel": "SiGe3", "host": "Hf", "guest": "Nb", "share": 0.3, "nitrogen": 0.2}, "what": "one cell of amorphous Hf₀.₇Nb₀.₃O₁.₅₆N₀.₃₉", "formula": "Hf24Nb10N14O52", "method": "Quenched from the melt with the learned potential PET-MAD, which also gave the vibrations, and relaxed with its cell in r²SCAN (our DFT code). The gap with vibrations is from one snapshot, so its difference from the gap at rest is noisy. A gap is at Γ. It passes over one filled level for every 20 anions, and up to as many empty ones that are spread over fewer than ten atoms. The optical permittivity is from r²SCAN in VASP.", "check_against_measurements": {"summary": "This method failed its check, against internal photoemission from one group on 12 channels and photoemission from seven groups on silicon. Between channels, a change in the insulator's conduction edge over the channel's valence edge was 0.68 eV off (root mean square), where 0.5 was allowed and predicting no change gives 0.70. A change of insulator was 0.69 eV off for electrons, against 0.64, and 0.87 for holes, against 0.92. Without silica, both were about twice as far off as predicting no change. Against internal photoemission, the conduction edges of insulators other than silica lay 0.5 eV too low on silicon, on average, and 0.5 eV too high on germanium. Barriers for holes were 0.7 eV too high on average, and Al₂O₃'s and HfO₂'s on silicon 0.9 to 2.3 eV too high. Nine of the alloy channels weren't compared, SiGe among them. The channel's gap, which the barrier for electrons subtracts, is unchecked, as are the density, the permittivity and the bonds.", "properties": {}}, "caveats": ["By our own rule, a cell is partly crystallised if its cations' strongest Bragg peak is over half a perfect crystal's. Glassy ones have 0.15 to 0.4 of it, and some lie between.", "The hybrid's gaps of these glasses can miss those of real films by about 2 eV either way. Silica's is 9.9 eV against a measured 8.9 (Afanas'ev and Stesmans, 2000)."], "quench_ps": 13.8, "partly_crystallised": false, "density_g_cm3": 7.237, "optical_permittivity_zz": 4.546, "gap_ev": {"r2scan": 2.781, "hse06": 3.644, "dielectric_dependent_pbe0": 4.159, "dielectric_dependent_pbe0_with_vibrations": 4.08}, "cations": {"Hf": {"anions_around": 6.333, "median_bond_angstrom": 2.113}, "Nb": {"anions_around": 5.3, "median_bond_angstrom": 2.007}}, "largest_force_left_ev_angstrom": 0.029, "structure_from_learned_potential": {"lattice_angstrom": [[11.234, 0.0, 0.0], [0.0, 11.234, 0.0], [0.0, 0.0, 11.234]], "sites_fractional": [["O", 0.9371, 0.0911, 0.6862], ["O", 0.2134, 0.5503, 0.1361], ["O", 0.4841, 0.8195, 0.7556], ["Hf", 0.0076, 0.8825, 0.0987], ["Hf", 0.7295, 0.7407, 0.4964], ["O", 0.6941, 0.8502, 0.3515], ["Nb", 0.229, 0.9145, 0.5029], ["Hf", 0.454, 0.7102, 0.2646], ["O", 0.5216, 0.1095, 0.6586], ["O", 0.3044, 0.148, 0.801], ["Nb", 0.3049, 0.5429, 0.9925], ["N", 0.0803, 0.2632, 0.7686], ["O", 0.8003, 0.6346, 0.3579], ["Hf", 0.898, 0.6404, 0.93], ["O", 0.9065, 0.1882, 0.1613], ["O", 0.082, 0.5804, 0.4232], ["N", 0.1076, 0.0197, 0.1668], ["Nb", 0.0427, 0.4118, 0.8998], ["O", 0.7965, 0.7097, 0.055], ["O", 0.8585, 0.7148, 0.7685], ["Hf", 0.559, 0.9604, 0.3941], ["Hf", 0.2223, 0.5785, 0.556], ["O", 0.6196, 0.063, 0.2602], ["N", 0.7152, 0.0952, 0.0178], ["O", 0.22, 0.1679, 0.0105], ["O", 0.3584, 0.9683, 0.0677], ["N", 0.5378, 0.6617, 0.4352], ["O", 0.5277, 0.239, 0.8876], ["Hf", 0.2708, 0.9183, 0.2146], ["O", 0.497, 0.4698, 0.2816], ["Nb", 0.7171, 0.2765, 0.4283], ["N", 0.4504, 0.8827, 0.2828], ["Hf", 0.7646, 0.5374, 0.7141], ["O", 0.8661, 0.251, 0.8821], ["Hf", 0.6087, 0.6118, 0.0298], ["Hf", 0.0991, 0.0543, 0.7642], ["Nb", 0.4738, 0.5043, 0.4535], ["Nb", 0.2494, 0.3157, 0.7528], ["O", 0.4697, 0.4827, 0.0286], ["Hf", 0.7857, 0.7572, 0.2255], ["O", 0.2589, 0.8989, 0.8392], ["O", 0.049, 0.8796, 0.7405], ["Nb", 0.5619, 0.258, 0.7326], ["Hf", 0.3943, 0.1325, 0.9814], ["Hf", 0.8901, 0.2754, 0.7009], ["Hf", 0.1485, 0.7435, 0.8354], ["O", 0.6952, 0.4542, 0.0929], ["O", 0.6219, 0.6827, 0.1952], ["O", 0.1089, 0.6546, 0.6819], ["N", 0.2157, 0.0257, 0.6262], ["O", 0.4104, 0.567, 0.6074], ["O", 0.4595, 0.2242, 0.1179], ["O", 0.9391, 0.4644, 0.2528], ["N", 0.0828, 0.5736, 0.9108], ["N", 0.8471, 0.8691, 0.5476], ["O", 0.4694, 0.0009, 0.8813], ["O", 0.6206, 0.8837, 0.5655], ["Hf", 0.7557, 0.0029, 0.6198], ["Hf", 0.8629, 0.369, 0.1319], ["O", 0.315, 0.5201, 0.4064], ["N", 0.3122, 0.6714, 0.8883], ["Nb", 0.8191, 0.0886, 0.8869], ["O", 0.0096, 0.7871, 0.9496], ["N", 0.2442, 0.4042, 0.8933], ["N", 0.7171, 0.2833, 0.2573], ["O", 0.2881, 0.7525, 0.5733], ["O", 0.8411, 0.936, 0.1772], ["O", 0.4141, 0.7001, 0.0885], ["O", 0.9726, 0.742, 0.2208], ["O", 0.2049, 0.4209, 0.627], ["O", 0.7512, 0.9411, 0.7975], ["O", 0.4142, 0.9259, 0.5341], ["O", 0.7377, 0.1602, 0.7279], ["O", 0.8921, 0.4701, 0.9867], ["O", 0.4214, 0.3313, 0.6875], ["O", 0.2451, 0.0059, 0.3668], ["O", 0.0416, 0.3279, 0.0542], ["O", 0.1674, 0.7965, 0.1255], ["Hf", 0.1332, 0.657, 0.2496], ["Hf", 0.3888, 0.0024, 0.7164], ["O", 0.9219, 0.4506, 0.7576], ["N", 0.9828, 0.0408, 0.948], ["O", 0.8621, 0.6159, 0.5668], ["N", 0.7011, 0.5987, 0.8702], ["Hf", 0.5555, 0.3623, 0.1595], ["O", 0.0851, 0.8315, 0.4874], ["Hf", 0.6677, 0.7771, 0.805], ["Hf", 0.9774, 0.772, 0.6198], ["Nb", 0.7585, 0.0905, 0.1757], ["Hf", 0.4052, 0.8341, 0.9455], ["N", 0.8544, 0.3477, 0.503], ["O", 0.6921, 0.376, 0.7052], ["O", 0.5828, 0.7852, 0.9595], ["O", 0.2687, 0.7469, 0.3159], ["Hf", 0.9167, 0.5092, 0.4219], ["O", 0.645, 0.6711, 0.6494], ["O", 0.5835, 0.3656, 0.481], ["Nb", 0.0667, 0.1447, 0.0645], ["Hf", 0.4651, 0.7469, 0.5919], ["O", 0.7059, 0.113, 0.4787]]}, "structure_after_r2scan": {"lattice_angstrom": [[11.011, -0.009, -0.239], [-0.009, 10.898, -0.22], [-0.239, -0.22, 11.943]], "sites_fractional": [["O", 0.9321, 0.0892, 0.6906], ["O", 0.2009, 0.5509, 0.1168], ["O", 0.4688, 0.8191, 0.7333], ["Hf", 0.0047, 0.8719, 0.118], ["Hf", 0.7294, 0.732, 0.4946], ["O", 0.7004, 0.8505, 0.36], ["Nb", 0.2217, 0.9226, 0.4931], ["Hf", 0.461, 0.7189, 0.2626], ["O", 0.5203, 0.1131, 0.6686], ["O", 0.305, 0.1559, 0.7826], ["Nb", 0.295, 0.5458, 0.9884], ["N", 0.0782, 0.2676, 0.7771], ["O", 0.7963, 0.6308, 0.3558], ["Hf", 0.9106, 0.641, 0.9324], ["O", 0.9044, 0.189, 0.1568], ["O", 0.0891, 0.5725, 0.4201], ["N", 0.1133, 0.0292, 0.1469], ["Nb", 0.0565, 0.3994, 0.9105], ["O", 0.8047, 0.7154, 0.0572], ["O", 0.9191, 0.6818, 0.7671], ["Hf", 0.573, 0.9702, 0.4115], ["Hf", 0.2302, 0.5672, 0.5429], ["O", 0.6478, 0.0868, 0.3027], ["N", 0.6828, 0.0858, 0.0357], ["O", 0.1754, 0.1222, 0.9414], ["O", 0.3528, 0.0142, 0.0648], ["N", 0.5427, 0.6667, 0.4281], ["O", 0.5283, 0.257, 0.8822], ["Hf", 0.2885, 0.9407, 0.2066], ["O", 0.4932, 0.4832, 0.2705], ["Nb", 0.7106, 0.2616, 0.4053], ["N", 0.4439, 0.8983, 0.3103], ["Hf", 0.7881, 0.5452, 0.7103], ["O", 0.8744, 0.2322, 0.9125], ["Hf", 0.6362, 0.6187, 0.0163], ["Hf", 0.114, 0.0531, 0.768], ["Nb", 0.4709, 0.4931, 0.4321], ["Nb", 0.2471, 0.3245, 0.7476], ["O", 0.4712, 0.5214, 0.0364], ["Hf", 0.7847, 0.7582, 0.232], ["O", 0.2545, 0.9076, 0.8362], ["O", 0.0423, 0.8803, 0.7509], ["Nb", 0.5629, 0.2667, 0.7368], ["Hf", 0.3738, 0.157, 0.9586], ["Hf", 0.8776, 0.2611, 0.7461], ["Hf", 0.1477, 0.7404, 0.832], ["O", 0.7024, 0.4537, 0.0752], ["O", 0.6197, 0.6913, 0.1764], ["O", 0.1484, 0.6675, 0.6735], ["N", 0.2082, 0.0222, 0.6271], ["O", 0.4153, 0.5713, 0.5837], ["O", 0.437, 0.2585, 0.0916], ["O", 0.9578, 0.4702, 0.2463], ["N", 0.1018, 0.5629, 0.8985], ["N", 0.846, 0.8613, 0.5663], ["O", 0.4629, 0.0137, 0.8806], ["O", 0.6188, 0.8824, 0.5611], ["Hf", 0.7619, 0.0041, 0.6343], ["Hf", 0.871, 0.3726, 0.1294], ["O", 0.3135, 0.4424, 0.428], ["N", 0.3125, 0.6873, 0.9083], ["Nb", 0.7857, 0.069, 0.9131], ["O", 0.0351, 0.7786, 0.9738], ["N", 0.2623, 0.387, 0.8994], ["N", 0.7129, 0.2917, 0.2356], ["O", 0.2869, 0.751, 0.5203], ["O", 0.8394, 0.9386, 0.1941], ["O", 0.3807, 0.7887, 0.1166], ["O", 0.9657, 0.7263, 0.2239], ["O", 0.1915, 0.4257, 0.6342], ["O", 0.7384, 0.9252, 0.8022], ["O", 0.4076, 0.9398, 0.5395], ["O", 0.7277, 0.1496, 0.7648], ["O", 0.916, 0.4784, 0.0024], ["O", 0.4219, 0.3453, 0.6925], ["O", 0.2269, 0.004, 0.3606], ["O", 0.0592, 0.3163, 0.0571], ["O", 0.1634, 0.8056, 0.1934], ["Hf", 0.1351, 0.634, 0.2522], ["Hf", 0.3867, 0.9984, 0.7109], ["O", 0.9189, 0.4411, 0.7888], ["N", 0.932, 0.0051, 0.9786], ["O", 0.8709, 0.6048, 0.5601], ["N", 0.7189, 0.6138, 0.86], ["Hf", 0.5556, 0.3785, 0.148], ["O", 0.0751, 0.8341, 0.4877], ["Hf", 0.6363, 0.775, 0.7966], ["Hf", 0.9898, 0.7681, 0.6202], ["Nb", 0.7552, 0.1007, 0.179], ["Hf", 0.3943, 0.8602, 0.9595], ["N", 0.8483, 0.3414, 0.4561], ["O", 0.7108, 0.3697, 0.6992], ["O", 0.561, 0.7765, 0.9473], ["O", 0.3025, 0.6533, 0.3108], ["Hf", 0.9174, 0.5052, 0.4075], ["O", 0.6553, 0.6691, 0.6474], ["O", 0.5812, 0.3609, 0.4628], ["Nb", 0.0461, 0.1308, 0.0436], ["Hf", 0.4629, 0.7528, 0.5669], ["O", 0.7063, 0.1165, 0.5077]]}, "run_times": ["r²SCAN and HSE06 on the channel's crystal in our DFT code (8 atoms): 227 s on 16 vCPUs (AMD EPYC).", "melt, quench and vibrations of the glass with PET-MAD, 6 runs (100 atoms): 852 to 2,712 s each on 4 vCPUs (AMD EPYC, Intel Xeon).", "r²SCAN relaxation of the glass in our DFT code, 6 runs (100 atoms): 165 to 1,984 s each on 16 vCPUs (AMD EPYC, Intel Xeon).", "levels of the glass in our DFT code, once with HSE06 and twice with dielectric-dependent PBE0, 6 runs (100 atoms): 348 to 822 s each on 16 vCPUs (AMD EPYC, Intel Xeon).", "melt and quench of the insulator on the channel with PET-MAD, 10 runs (221 atoms): 824 to 1,153 s each on 16 vCPUs (AMD EPYC, Intel Xeon).", "r²SCAN relaxation of the stack in our DFT code, 10 runs (221 atoms): 248 to 1,446 s each on 16 vCPUs (AMD EPYC, Intel Xeon)."]}